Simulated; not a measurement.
{"formula": "Nd2ScRhO6", "space_group": "P2_1/c", "property": "effective masses", "method": {"name": "r²SCAN without spin–orbit coupling or phonons, as the bare bands' conductivity masses, averaged over each edge's carriers at 300 K", "program": "Our DFT code and BoltzTraP2 26.3.1"}, "notes": ["A carrier's mass is the harmonic mean over directions.", "The distance to the next band is the least at one k-point, among the states within 0.1 eV of the edge.", "Real 4f levels, which are left out, can lie within the gap, and then take the place of a band edge.", "Coordinates of k are in the reciprocal axes of the conventional cell.", "The remaining notes are on the crystal's structure and ground state.", "Nd is calculated as trivalent, with its 4f electrons held in the core, so their moment and levels are left out. Its PAW file is pslibrary's, regenerated with an added f projector that was set by agreement with VASP.", "The gap in r²SCAN is usually too narrow, but the 4f levels that are left out, above all Pr's and Tb's, can really lie inside a wide gap, and make the real one narrower still."], "caution": "Some of these results are doubtful; see the notes after them.", "structure": {"cell": {"a": 5.502, "b": 5.761, "c": 9.564, "beta": 124.36}, "sites": [["Nd", "4e", 0.2677, 0.0614, 0.7505], ["Sc", "2a", 0, 0, 0], ["Rh", "2d", 0.5, 0, 0.5], ["O", "4e", 0.1511, 0.0326, 0.2524], ["O", "4e", 0.2525, 0.702, 0.0524], ["O", "4e", 0.3558, 0.2024, 0.0514]], "relaxed_in": "r²SCAN", "starting_structure": "a calculated one from the Alexandria database"}, "values": {"electron_mass_mₑ": 1.2, "electron_masses_by_direction_mₑ": {"at 4° from the normal to the ab plane": 0.8, "at 4° from a": 1.5, "along b": 1.5}, "electron_density_of_states_mass_mₑ": 2.2, "effective_density_of_conduction_states_at_300_K_per_cm3": 8.3e+19, "conduction_bottom_at": "Γ", "distance_to_the_next_conduction_band_eV": 0.0, "hole_mass_mₑ": 3.9, "hole_masses_by_direction_mₑ": {"along b": 3.7, "at 6° from the normal to the ab plane": 3.9, "at 6° from a": 4.3}, "hole_density_of_states_mass_mₑ": 7.0, "effective_density_of_valence_states_at_300_K_per_cm3": 4.6e+20, "valence_top_at": "zone-boundary point k = (0.5, 0, 0)", "distance_to_the_next_valence_band_eV": 0.0}, "ground_state": {"method": "r²SCAN", "program": "our DFT code", "energy_above_hull_meV_per_atom": 0, "magnetic_order_without_4f_moments": "none"}, "notes_on_the_results": {"notes": ["HSE06 puts the valence top at zone-boundary point k = (0.5, 0.5, −0.5), so the holes' masses may differ from these.", "The gap of these bands, 2.12 eV, is well under HSE06's, 3.61, but HSE06 can overstate the gaps of such compounds, so either may be the nearer."], "on_the_method": {"known_error": "We have no test on bands as narrow as its holes', whose masses depend strongly on the functional, and whose real carriers often hop as small polarons."}}, "run_times": {"this_property": ["Our DFT code, r²SCAN single point with band energies, 6 runs (20 atoms, 36 k-points): from 5 s (bands at 67 k-points) to 37 s (bands at 320 k-points) on 16 vCPUs, summing to 2.2 min.", "BoltzTraP2, band interpolation and Boltzmann transport (20 atoms, 10 bands, 693 irreducible k-points): 35 s on 4 vCPUs (AMD EPYC).", "Together these used 38 vCPU-minutes."]}}